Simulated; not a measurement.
{"formula": "La2Rh3Au4", "space_group": "Fmmm", "property": "relaxed structure and formation energy", "method": {"name": "r²SCAN", "program": "dft", "known_error": "On alloys and other crystals with few anions or none in our tests, it missed measured formation enthalpies by 0.05 eV per atom and volumes by 1.5% on average. Its competing phases and elements may have used any of our builds. Put on one zero, their energies agreed within 0.13 meV per atom in nine of ten, but about one magnetic run in fifty ended in another state."}, "notes": ["A learned potential took the relaxation's first steps, and DFT finished it. No distortion of lower symmetry was looked for, except any that an order of spins or orbitals brings, so the crystal may be unstable against one.", "The values with spin–orbit coupling rest on a further run, with no atom moved and the spins started along c. All the others leave it out.", "The hull is built from a list of measured and predicted phases of these elements, in the same method. Most of those were relaxed by a learned potential and then loosely by DFT, which in a few left the potential's cell as it was.", "In our tests the cohesive energies of 22 transition metals missed by 0.4 eV per atom on average, and a compound carries its elements' errors in proportion.", "The states at the Fermi level are averaged over about 0.1 eV.", "A label such as Rh1 counts that element's sites, in the structure's order.", "The formation energy is relative to double hcp La, fcc Rh and fcc Au.", "Our list of phases has no other structure of this formula, so none was compared.", "The magnetic orders were compared without spin–orbit coupling, which is strong on Rh, and can change which is lowest.", "r²SCAN can give a metal moments that are too large, or that the real one lacks, and can choose the wrong order."], "caution": "Some of these results are doubtful; see the notes after them.", "values": {"formation_energy_eV_per_atom": -0.635, "energy_above_hull_meV_per_atom": 0, "cohesive_energy_eV_per_atom": 4.84, "band_gap_eV": 0.0, "states_at_fermi_level_per_eV_per_atom": 0.58, "unenhanced_sommerfeld_coefficient_mJ_per_K2_per_mol_of_atoms": 1.36, "density_g_per_cm3": 12.95, "volume_Å3_per_atom": 19.58, "magnetic_order": "ferromagnetic", "kind_of_order_is_decided_in_this_method": false, "net_moment_μB_per_formula_unit": 1.34, "formation_energy_with_spin_orbit_eV_per_atom": -0.642, "band_gap_with_spin_orbit_eV": 0.0, "states_at_fermi_level_with_spin_orbit_per_eV_per_atom": 0.59, "dimensions_of_bonding": 3, "is_polar": false, "nearest_neighbours_Å": {"Rh–Rh": 2.7, "Au–Au": 2.79, "La–Au": 3.17}, "neighbours": {"La": "8 Au (4 at 3.17, 2 at 3.20 and 2 at 3.24 Å), 6 Rh (4 at 3.21 and 2 at 3.23 Å) and 1 La at 3.50 Å", "Rh1": "4 Rh at 2.70 Å, 4 Au at 2.79 Å and 4 La at 3.23 Å [icosahedron]", "Rh2": "4 Rh (2 at 2.70 and 2 at 2.72 Å), 4 Au at 2.83 Å and 4 La at 3.21 Å [icosahedron]", "Au": "6 Au at 2.79 to 3.54 Å, 3 Rh (1 at 2.79 and 2 at 2.83 Å) and 4 La (2 at 3.17, 1 at 3.20 and 1 at 3.24 Å)"}, "lowest_mixture_of_other_formulas": [{"formula": "La3Rh7Au2", "space_group": "R-3m", "share_of_atoms": 0.491, "formation_energy_eV_per_atom": -0.61, "structure_is_from": "Alexandria"}, {"formula": "La14Au51", "space_group": "P-6", "share_of_atoms": 0.462, "formation_energy_eV_per_atom": -0.712, "structure_is_from": "the Materials Project"}, {"formula": "Rh", "share_of_atoms": 0.047}], "energy_above_that_mixture_meV_per_atom": -7}, "structure": {"cell": {"a": 5.435, "b": 9.311, "c": 13.928}, "sites": [["La", "8i", 0, 0, 0.3745], ["Rh", "4a", 0, 0, 0], ["Rh", "8e", 0.25, 0.25, 0], ["Au", "16m", 0, 0.1625, 0.1686]], "relaxed_in": "r²SCAN", "before_relaxation": {"source": "a guess, made by putting other elements into another crystal's structure, and relaxing or resizing it with learned potentials", "space_group": "Fmmm", "cell": {"a": 5.449, "b": 9.348, "c": 13.942}, "sites": [["La", "8i", 0, 0, 0.3724], ["Rh", "4a", 0, 0, 0], ["Rh", "8e", 0.25, 0.25, 0], ["Au", "16m", 0, 0.165, 0.1653]]}}, "notes_on_the_results": {"notes": ["In a separate calculation of its elastic constants at 0 K, a strain lowered the structure's energy, so it came out mechanically unstable. These values are for it undistorted.", "The relaxed crystal is itself among the listed phases, one built by analogy with a form of La₂Pd₃Au₄.", "The magnetic order is undecided, since the lowest states are too close to rank with confidence."]}, "run_times": {"relaxation_and_ground_state": ["The learned potential PET-MAD, first guess at the structure, which DFT may not use (9 atoms): 10 s on 4 vCPUs (Intel Xeon).", "r²SCAN single point, 6 runs (9 atoms): from 10 s (192 k-points, light settings) to 25 s (256 k-points, spin-polarised, light settings) on 4 vCPUs (AMD EPYC), summing to 1.9 min.", "r²SCAN single point, 7 runs (spin-polarised): from 13 s (9 atoms, 192 k-points, light settings) to 39 s (18 atoms, 300 k-points) on 16 vCPUs (AMD EPYC), summing to 2.5 min.", "r²SCAN relaxation (9 atoms, 245 k-points, spin-polarised, 5 steps): 25 s on 16 vCPUs (AMD EPYC).", "r²SCAN single point, 4 runs (18 atoms, spin-polarised, light settings): from 71 s (108 k-points) to 3.5 min (128 k-points) on 16 vCPUs (AMD EPYC), summing to 7.6 min.", "r²SCAN single point with band energies (9 atoms, 600 k-points, bands at 195 k-points, spin-polarised): 32 s on 16 vCPUs (AMD EPYC).", "r²SCAN single point with density of states (9 atoms, 135 k-points, 1,080-point k-mesh for the density of states, spin-polarised): 22 s on 16 vCPUs (AMD EPYC).", "r²SCAN+SOC single point with density of states (9 atoms, 135 k-points, 1,080-point k-mesh for the density of states): 57 s on 16 vCPUs (AMD EPYC).", "Together these used 3.4 vCPU-hours."]}}